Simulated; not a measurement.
{"material": "amorphous Sb₄₆Te₃₉Se₁₅", "family": "selector and phase-change alloys", "design": {"base": "Sb", "second": "Te", "second_percent": 39, "third": "Se", "third_percent": 15, "fourth": null, "fourth_percent": 0}, "nominal_atomic_percent": {"Sb": 46.0, "Se": 15.0, "Te": 39.0}, "method": "One cell of this glass, which learned potentials quenched from the melt and DFT then relaxed. One cell's values scatter about the glass's. The melts were cooled under a load, which was chosen to bring six trial glasses near their measured densities. So fast a quench leaves more disorder than a real glass has, and the composition may really crystallise or unmix. VASP then calculated the cells in r²SCAN+rVV10 at one k-point, without spin. A cell counts as relaxed if no force is over 0.15 eV/Å. A learned potential proposes how the ions follow a strain or a field, and directions in which it slides are pinned. That can leave one cell's modulus a fifth too high. The moduli are Voigt's averages, an upper bound. Neighbours are counted within 0.4 Å of the sum of their covalent radii but not across four-membered rings, and their means are over the atoms. The mean bond length averages each kind of bond's median. The formation energy is from the elements' crystals and molecules, whose runs had their own cutoff and k-meshes, with no correction. The electrons' responses are plain r²SCAN's. The spectrum is of independent electrons on a finer mesh, with the empty bands raised by HSE06's shift. Tauc's line is fitted where α is 100,000 to 400,000 per cm. The index is at 1550 nm, from that spectrum alone. The index leaves out the defects' absorption, below the Tauc gap or under 0.25 eV in r²SCAN. A nearly gapless cell's index can be a fifth from the others'.", "check_against_measurements": {"summary": "Against measurements on chalcogenide films and glasses, this method's mean error, and its root-mean-square error in a change, were: density 3% low and 4% (32 cases, and 1 with no value); Young's modulus 14% low and 20% (32 cases); index 7% high and 11% (18 cases); dielectric constant κ 4% high and 24% (8 cases, and 2 with no value); Tauc gap 22% low and 29% (27 cases). Over amorphous materials of all sorts, they were 1% high and 2% for 50 bond lengths, and 1% high and 13% for 53 coordination numbers. Between like materials the Tauc gap did no better than predicting no change. There were too few cases to judge dielectric constant κ. No formation energy or thermal conductivity was compared.", "properties": {"density": {"bar": "met", "least_change_taken_as_resolved": "10%"}, "Young's modulus": {"bar": "missed, with an error in a change of 20%, against a bar of 13% and 44% for predicting no change", "least_change_taken_as_resolved": "22%"}, "refractive index": {"bar": "missed, with an error in a change of 11%, against a bar of 3.5% and 22% for predicting no change", "least_change_taken_as_resolved": "13%"}, "mean bond length": {"bar": "missed, with an error in a change of 2.7% among films, against a bar of 2% and 22% for predicting no change", "least_change_taken_as_resolved": "4%"}, "mean coordination number": {"bar": "missed, with an error in a change of 13% (15% among films), against a bar of 10% and 69% for predicting no change", "least_change_taken_as_resolved": "17%"}}, "failed": {"Tauc gap, between like materials": "an error in a change of 29%, against a bar of 9% and 24% for predicting no change"}}, "atoms_in_the_cell": {"Sb": 46, "Se": 15, "Te": 39}, "density_g_per_cm3": 5.703, "youngs_modulus_gpa": 16.559, "mean_coordination": 2.62, "mean_bond_length_angstrom": 2.836, "formation_energy_ev_per_atom": -0.023, "static_dielectric_constant": 34.688, "refractive_index": 4.906, "tauc_gap_ev": 0.609, "bulk_modulus_gpa": 17.492, "shear_modulus_gpa": 6.169, "electronic_dielectric_constant": 19.077, "hse06_gap_between_levels_at_gamma_ev": 0.816, "failures": [], "structure_from_the_learned_potential": {"cubic_cell_side_angstrom": 14.842, "positions_angstrom": {"Sb": [[0.365, 13.621, 10.833], [11.132, 0.819, 10.883], [7.209, 12.609, 2.619], [0.765, 1.813, 1.563], [8.65, 7.395, 3.339], [6.267, 2.494, 2.899], [4.824, 11.063, 14.672], [9.923, 4.848, 9.621], [7.068, 14.412, 6.629], [8.096, 2.596, 13.217], [14.494, 7.662, 13.823], [13.926, 0.406, 4.717], [2.673, 9.067, 14.816], [3.631, 10.348, 3.998], [6.469, 4.835, 12.024], [13.58, 14.543, 13.751], [0.229, 8.71, 5.66], [11.586, 13.906, 7.964], [3.618, 7.922, 12.11], [9.774, 2.282, 5.613], [2.428, 3.191, 5.111], [3.854, 8.786, 8.019], [13.795, 4.074, 7.095], [3.329, 0.48, 4.899], [1.587, 4.582, 0.98], [9.793, 6.461, 0.84], [3.858, 1.117, 2.12], [9.548, 10.605, 13.951], [12.235, 7.594, 8.315], [8.597, 12.771, 8.443], [6.724, 5.6, 7.081], [2.428, 1.666, 11.107], [10.412, 10.853, 4.862], [12.544, 10.743, 13.432], [11.628, 0.446, 2.527], [14.0, 0.717, 7.688], [12.881, 6.146, 1.997], [13.156, 11.488, 7.724], [1.62, 5.702, 9.466], [7.452, 8.505, 10.178], [9.339, 0.46, 0.368], [7.673, 8.023, 14.407], [4.003, 7.476, 4.072], [5.049, 0.376, 10.588], [6.645, 11.984, 11.455], [1.207, 12.618, 1.144]], "Se": [[14.679, 2.867, 4.205], [0.893, 13.699, 8.27], [14.59, 8.674, 8.245], [5.846, 9.598, 12.505], [11.461, 2.885, 7.607], [11.042, 9.954, 7.811], [13.575, 5.282, 14.469], [4.235, 13.07, 11.777], [7.935, 0.432, 3.024], [1.135, 13.859, 4.071], [10.916, 8.397, 4.099], [0.513, 5.992, 2.89], [3.484, 4.129, 2.822], [11.207, 2.885, 3.578], [10.862, 14.305, 13.115]], "Te": [[2.153, 10.804, 6.376], [7.736, 3.317, 8.933], [8.819, 7.388, 7.842], [8.903, 6.411, 11.941], [12.492, 8.297, 11.932], [1.221, 9.925, 2.592], [12.903, 2.055, 0.432], [5.544, 6.006, 14.446], [1.695, 5.602, 12.259], [8.111, 14.527, 10.549], [1.136, 11.028, 13.502], [8.437, 4.955, 4.749], [6.731, 11.906, 5.375], [13.999, 1.393, 11.031], [3.793, 3.269, 13.067], [6.338, 9.569, 1.751], [2.732, 3.181, 8.741], [10.933, 3.407, 11.988], [2.241, 9.582, 10.32], [10.016, 11.862, 2.237], [10.426, 14.226, 5.402], [12.941, 8.9, 1.129], [13.141, 12.777, 1.191], [4.54, 14.23, 7.989], [13.208, 11.331, 4.776], [5.608, 1.287, 14.05], [5.517, 2.638, 5.621], [13.722, 4.958, 9.816], [12.621, 6.286, 5.759], [6.21, 10.876, 8.767], [8.939, 3.738, 0.835], [7.733, 12.918, 14.282], [2.378, 6.723, 6.288], [6.108, 8.242, 5.728], [1.67, 0.19, 14.134], [4.199, 13.083, 2.087], [5.008, 6.536, 9.62], [9.539, 10.458, 11.089], [12.732, 12.223, 10.766]]}}, "structure_relaxed_by_dft": {"cubic_cell_side_angstrom": 15.073, "positions_angstrom": {"Sb": [[0.542, 14.04, 10.824], [11.337, 1.269, 10.996], [7.302, 12.961, 2.868], [0.812, 1.863, 1.638], [8.672, 7.371, 3.531], [6.039, 2.422, 2.881], [4.664, 10.691, 0.062], [10.183, 5.016, 9.999], [7.158, 14.64, 6.932], [8.272, 2.867, 13.504], [14.798, 7.598, 13.464], [14.002, 0.448, 4.687], [2.243, 9.069, 0.302], [3.559, 10.855, 4.148], [6.627, 4.916, 12.194], [13.723, 15.056, 13.808], [0.048, 8.697, 5.76], [11.785, 14.137, 8.196], [3.579, 7.885, 12.12], [9.91, 2.016, 5.69], [2.696, 3.163, 5.443], [3.785, 8.928, 8.068], [13.759, 4.159, 6.824], [3.098, 0.268, 5.327], [1.887, 4.64, 1.197], [9.854, 6.515, 1.01], [3.615, 0.895, 2.612], [9.996, 10.567, 14.02], [12.418, 7.724, 8.579], [8.55, 12.667, 8.497], [6.967, 5.742, 7.176], [2.702, 1.605, 11.309], [10.445, 10.807, 5.055], [12.917, 10.966, 13.499], [11.665, 0.183, 2.293], [14.087, 0.787, 7.697], [13.291, 6.174, 1.74], [13.363, 11.698, 7.868], [1.644, 5.538, 9.331], [7.514, 8.739, 10.513], [9.525, 0.337, 0.148], [7.702, 8.038, 14.791], [4.155, 7.962, 4.01], [5.459, 0.63, 10.85], [6.803, 12.262, 11.893], [1.372, 13.08, 0.985]], "Se": [[0.032, 2.741, 4.075], [0.792, 13.996, 8.247], [14.802, 8.717, 8.338], [5.56, 9.79, 12.86], [11.557, 2.859, 7.635], [11.293, 10.128, 8.084], [14.166, 5.269, 14.515], [4.628, 13.654, 12.213], [7.953, 0.444, 3.129], [1.017, 14.019, 4.311], [10.941, 8.631, 3.69], [0.562, 6.045, 2.943], [3.66, 4.363, 3.157], [11.362, 2.604, 3.672], [10.978, 14.716, 13.068]], "Te": [[1.98, 10.946, 6.485], [7.954, 3.51, 9.331], [8.822, 7.722, 8.19], [8.998, 6.592, 12.142], [12.6, 8.233, 11.802], [1.205, 10.283, 2.65], [12.943, 2.12, 0.507], [5.634, 6.108, 14.63], [1.637, 5.428, 12.112], [8.397, 14.38, 10.725], [1.621, 11.369, 13.771], [8.931, 5.089, 5.203], [6.583, 12.261, 5.521], [14.246, 1.53, 11.093], [3.904, 3.279, 13.322], [6.509, 9.478, 1.944], [2.829, 3.01, 8.789], [11.335, 3.719, 12.338], [2.241, 9.702, 10.42], [10.037, 12.141, 2.586], [10.603, 14.278, 5.638], [13.472, 8.831, 0.794], [13.196, 12.936, 0.687], [4.713, 14.589, 8.375], [13.227, 11.426, 4.943], [5.876, 1.571, 14.442], [5.579, 2.721, 5.739], [13.895, 4.931, 9.532], [12.696, 6.52, 5.758], [6.194, 11.14, 9.188], [8.907, 3.887, 0.993], [8.313, 12.836, 14.623], [2.5, 6.968, 6.214], [6.227, 8.386, 5.863], [1.615, 0.207, 14.128], [4.288, 13.547, 1.346], [4.878, 6.71, 9.834], [9.739, 10.511, 11.211], [13.07, 12.584, 11.076]]}}, "run_times": ["melt and quench on a learned NEP in LAMMPS, and an anneal on PET-MAD-S 1.6, 6 runs (100 atoms): 924 to 1,242 s each on 4 vCPUs (AMD EPYC).", "r²SCAN+rVV10 relaxation in VASP, 5 runs (100 atoms): 1,068 to 1,898 s each on 16 vCPUs (AMD EPYC, Intel Xeon).", "r²SCAN response to a field in VASP, 2 runs (100 atoms): 3,010 to 3,272 s each on 16 vCPUs (AMD EPYC).", "r²SCAN+rVV10 force constants in VASP, 2 runs (100 atoms): 546 to 1,030 s each on 16 vCPUs (AMD EPYC).", "r²SCAN+rVV10 elastic constants in VASP, 5 runs (100 atoms): 958 to 1,652 s each on 16 vCPUs (AMD EPYC).", "HSE06 levels in VASP, 4 runs (100 atoms): 196 to 252 s each on 16 vCPUs (AMD EPYC).", "r²SCAN optical spectrum in VASP, 4 runs (100 atoms): 545 to 1,186 s each on 16 vCPUs (AMD EPYC, Intel Xeon).", "r²SCAN response to a field in VASP, with no result, 2 runs: 92 to 8,057 s each on 16 vCPUs (Intel Xeon)."]}